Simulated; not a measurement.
{"formula": "Ba2SnSb2", "space_group": "Cmc2_1", "property": "band gap", "method": {"name": "HSE06, without phonons or spin–orbit coupling, but for the values that name the coupling", "program": "dft"}, "notes": ["HSE06's band edges were sought on its k-mesh, at points where the ground state's bands lie at or near their edges, and where its own levels pointed to a narrower gap. So a place that symmetry doesn't fix is usually taken from those bands, and is only rough.", "The change that spin–orbit coupling makes to the gap is from HSE06 made self-consistent with it.", "In our tests on 16 gaps under 4 eV, HSE06 with the coupling was 0.2 eV narrower than measured on average, and it can be 1 eV narrower in an ionic crystal.", "Coordinates of k are in the reciprocal axes of the conventional cell."], "structure": {"cell": {"a": 4.597, "b": 22.332, "c": 7.39}, "sites": [["Ba", "4a", 0, 0.033, 0], ["Ba", "4a", 0, 0.1961, 0.3163], ["Sn", "4a", 0, 0.3924, 0.2031], ["Sb", "4a", 0, 0.1843, 0.7979], ["Sb", "4a", 0, 0.4197, 0.8265]], "relaxed_in": "r²SCAN+rVV10", "starting_structure": "a calculated one from the Alexandria database"}, "values": {"band_gap_eV": 0.4, "gap_type": "indirect", "valence_top_at": "near k = (0.09, 1, 0)", "conduction_bottom_at": "near k = (0, 0, 0.46)", "least_direct_gap_eV": 0.86, "least_direct_gap_at": "near k = (0, 1, 0.3)", "band_gap_with_spin_orbit_eV": 0.34, "least_direct_gap_with_spin_orbit_eV": 0.8}, "ground_state": {"method": "r²SCAN+rVV10", "program": "dft", "energy_above_hull_meV_per_atom": 3, "band_gap_eV": 0.24, "band_gap_with_spin_orbit_eV": 0.19, "magnetic_order": "none"}, "notes_on_the_results": {"on_the_method": {"known_error": "In our tests on 27 semiconductors to which it gave under 1 eV, HSE06 missed the measured gap by 0.2 eV on average."}}, "run_times": {"this_property": ["HSE06 single point with band energies, 4 runs (10 atoms): from 23 s (15 k-points, bands at 3 k-points) to 60 s (36 k-points, bands at 8 k-points) on 16 vCPUs (AMD EPYC), summing to 3.2 min.", "HSE06+SOC single point with band energies (10 atoms, 15 k-points, bands at 3 k-points): 2.8 min on 32 vCPUs (AMD EPYC).", "Together these used 2.4 vCPU-hours."]}}